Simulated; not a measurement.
{"formula": "Na3SrEu2Bi3", "space_group": "Amm2", "property": "band gap", "method": {"name": "HSE06, without phonons or spin–orbit coupling", "program": "our DFT code", "known_error": "In our tests on three rock-salt chalcogenides of divalent europium, HSE06's gap was 1 to 1.5 eV narrower than the measured one, and we have no test on its other compounds."}, "notes": ["Whether the gap is direct is judged in the zone of the magnetic cell, which is twice as large as the crystal's primitive cell and folds its bands.", "With divalent europium this gap depends on the code: VASP's is usually about 0.3 eV narrower than our DFT code's.", "Spin–orbit coupling, which is left out, may narrow or close this gap.", "In our tests on 266 insulators with bismuth, it took 0.45 eV off the gap in the median, and up to 1.7.", "HSE06 with spin–orbit coupling isn't set up here for magnets.", "The remaining notes are on the crystal's structure and ground state.", "r²SCAN can make the volume of a compound of divalent Eu 5% too small.", "r²SCAN puts europium's filled 4f states too high, so the real gap may be much wider than r²SCAN's.", "The ground state's two gaps alone don't show whether spin–orbit coupling has inverted the bands.", "r²SCAN+rVV10 can choose the wrong magnetic order, or give one to a crystal that really has none."], "values": {"band_gap_eV": 0.82, "gap_type": "direct", "least_direct_gap_eV": 0.82, "band_gap_with_spin_orbit_eV": null}, "structure": {"cell": {"a": 4.893, "b": 14.349, "c": 8.219}, "sites": [["Na", "2a", 0, 0, 0], ["Na", "4d", 0, 0.1205, 0.3627], ["Sr", "2b", 0.5, 0, 0.6634], ["Eu", "4e", 0.5, 0.2091, 0.0348], ["Bi", "2b", 0.5, 0, 0.238], ["Bi", "4d", 0, 0.1687, 0.7439]], "relaxed_in": "r²SCAN+rVV10", "starting_structure": "a calculated one from the Open Quantum Materials Database"}, "ground_state": {"method": "r²SCAN+rVV10", "program": "our DFT code", "energy_above_hull_meV_per_atom": 2, "band_gap_eV": 0.2, "band_gap_with_spin_orbit_eV": 0.07, "magnetic_order": "antiferromagnetic"}, "run_times": {"this_property": ["Our DFT code, HSE06 single point with band energies, 3 runs (18 atoms, 3×3×3 k-mesh, spin-polarised): from 98 s (bands at 6 k-points) to 2.2 min (bands at 5 k-points) on 32 vCPUs (Intel Xeon), summing to 5.5 min.", "Our DFT code, PBEsol+U single point, 2 runs (18 atoms, 6 k-points, spin-polarised): 21 s each on 4 vCPUs (Intel Xeon).", "Our DFT code, PBEsol+U search for the lowest filling of the orbitals (18 atoms, 6 k-points, spin-polarised, light settings): 2.3 min on 4 vCPUs (Intel Xeon).", "Together these used 3.1 vCPU-hours."]}}